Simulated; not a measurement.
{"formula": "CuBr", "space_group": "F-43m", "property": "a calculation that gave no result", "of": "the paramagnet's gap, local moments and mass enhancement, from its d electrons' repulsion", "method": {"name": "DFT+DMFT, starting from the crystal as relaxed in r²SCAN", "program": "Quantum ESPRESSO 7.5", "settings": {"double_counting": "following", "kelvin": 600, "anion_u": true}, "in_general": "Dynamical mean-field theory solves open d shells' density–density repulsion by quantum Monte Carlo, without magnetic order, spin–orbit coupling or correlations between atoms. It starts from DFT, with a fixed U lowering anions' p levels. U is from linear response (±0.5 eV), and J 70% of the atom's. Gaps are mostly within 1 eV of measurement (Fe₂O₃'s is nearly doubled), γ within about threefold. Some Mott insulators stay metallic. Its bands are r²SCAN's, or PBEsol's if that loop fails, lets a d count run away or loses a high spin. In our tests its gaps on r²SCAN's and PBEsol's bands differed by up to about 0.8 eV, either way. On r²SCAN's its γ was lower in 9 of 10 metals, typically by 15%, and so further below measurement in 8. On r²SCAN's bands over a third of the high-spin oxides of Mn, Fe and Co didn't settle, and so got no values. On PBEsol's, the fluoride MnF₂'s gap is 2 to 4 eV too narrow. Quantum ESPRESSO gives the bands and U. TRIQS gives the orbitals and lattice sums, and w2dynamics the Monte Carlo, which TRIQS repeats. Our own scripts run the loop, fit the self-energy, and derive gaps, masses and γ."}, "notes": ["Its times may leave out other runs that it had begun."], "structure": {"cell": {"a": 5.656}, "sites": [["Cu", "4a", 0, 0, 0], ["Br", "4c", 0.25, 0.25, 0.25]], "relaxed_in": "r²SCAN", "starting_structure": "a measured one from the Crystallography Open Database"}, "notes_on_the_results": {"notes": ["In PBEsol without spin, the d shell of Cu has under 0.25 states in the nearest 1.5 eV of the filled bands or of the empty ones. That is this method's cut-off, so it finds no open shell to correlate."]}, "run_times": {"this_calculation": ["Quantum ESPRESSO, PBEsol ground state with its orbital projections (2 atoms): 5 s on 16 vCPUs (AMD EPYC)."]}}